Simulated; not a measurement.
{"formula": "GeTa3(PO4)6", "space_group": "R3", "property": "band gap", "method": {"name": "HSE06, without phonons or spin–orbit coupling", "program": "dft", "known_error": "In our one test on a magnet of a 4d or 5d metal HSE06's gap was about 2 eV wider than the measured one, and in 44 magnetic insulators of 3d metals it missed by 0.7 eV on average."}, "notes": ["The least direct gap is taken within one spin.", "HSE06's band edges were sought on its k-mesh, at points where the ground state's bands lie at or near their edges, and where its own levels pointed to a narrower gap. So a place that symmetry doesn't fix is usually taken from those bands, and is only rough.", "Spin–orbit coupling, which is left out, may change this gap.", "An atomic sphere holds only a third to three quarters of a 4d or 5d ion's spin.", "Coordinates of k are in the reciprocal axes of the conventional cell.", "The remaining notes are on the crystal's structure and ground state.", "The magnetic orders were compared without spin–orbit coupling, which is strong on Ta, and can change which is lowest.", "r²SCAN can choose the wrong magnetic order, or give one to a crystal that really has none."], "caution": "Some of these results are doubtful; see the notes after them.", "values": {"band_gap_eV": 0.72, "gap_type": "indirect, but nearly direct", "valence_top_at": "near k = (0.25, 0.14, 0)", "conduction_bottom_at": "Γ", "least_direct_gap_eV": 0.73, "least_direct_gap_at": "near k = (0.08, 0.08, 0)", "band_gap_with_spin_orbit_eV": null, "sizes_of_the_largest_moments_within_atomic_spheres_μB": {"Ta": 0.37}}, "structure": {"cell": {"a": 8.588, "c": 21.866}, "sites": [["Ge", "3a", 0, 0, -0.0011], ["Ta", "3a", 0, 0, 0.2154], ["Ta", "3a", 0, 0, 0.4975], ["Ta", "3a", 0, 0, 0.712], ["P", "9b", 0.0097, 0.7293, 0.1015], ["P", "9b", 0.0154, 0.2994, 0.6067], ["O", "9b", -0.0057, 0.1881, 0.2636], ["O", "9b", 0.0286, 0.2033, 0.5491], ["O", "9b", 0.049, 0.8307, 0.76], ["O", "9b", 0.0605, 0.8574, 0.0473], ["O", "9b", 0.1646, 0.6918, 0.1106], ["O", "9b", 0.1595, 0.4557, 0.328], ["O", "9b", 0.1561, 0.6746, 0.8274], ["O", "9b", 0.1942, 0.4711, 0.6146]], "relaxed_in": "r²SCAN", "starting_structure": "a guess, made by putting other elements into another crystal's structure, and relaxing or resizing it with learned potentials"}, "ground_state": {"method": "r²SCAN", "program": "dft", "energy_above_hull_meV_per_atom": 7, "band_gap_eV": 0.18, "band_gap_with_spin_orbit_eV": 0.14, "magnetic_order": "ferromagnetic"}, "notes_on_the_results": {"notes": ["At their nearest, the two edges' k-points lie 0.29 Å⁻¹ apart.", "Both edges belong to the majority spin.", "HSE06 can hold up moments and open a false gap in a compound of a 4d or 5d metal that is really a metal, as many ruthenates and molybdates are.", "HSE06 with spin–orbit coupling isn't set up here for magnets. The change that the coupling makes in r²SCAN would leave a gap of 0.68 eV, but what it does to this partly filled shell there needn't hold in HSE06."]}, "run_times": {"this_property": ["HSE06 single point with band energies, 3 runs (34 atoms, 16 k-points, spin-polarised): from 2.0 min (bands at 3 k-points) to 5.4 min (bands at 19 k-points) on 16 vCPUs (AMD EPYC), summing to 10 min.", "PBEsol+U single point, 2 runs (34 atoms, 9 k-points, spin-polarised): 16 to 17 s each on 4 vCPUs (AMD EPYC).", "PBEsol+U search for the lowest filling of the orbitals (34 atoms, 9 k-points, spin-polarised, light settings): 61 s on 4 vCPUs (AMD EPYC).", "HSE06 single point with band energies (34 atoms, 16 k-points, bands at 5 k-points, spin-polarised): 6.3 min on 16 vCPUs (AMD EPYC).", "Together these used 4.6 vCPU-hours."]}}